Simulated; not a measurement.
{"formula": "YScPt2Ga4", "space_group": "Amm2", "property": "surface energy and work function", "of": {"face": "(0 0 1)", "terminations": ["Pt, with 2 Ga at 0.70 Å beneath it as cut", "Pt, with 2 Ga at 0.75 Å beneath it as cut"]}, "method": {"name": "r²SCAN on a slab", "program": "dft", "known_error": "In our r²SCAN tests, work functions were 0.2 eV too low on average and up to 0.7 (37 faces of 16 crystals), and five elements' mean surface energies within 21% of measurement; compounds' are untested."}, "notes": ["The surface stress is rough: in our test on one face of a metal, it went from 0.8 to 1.9 N/m with the mesh and the thickness.", "The slab's two sides differ, so its energy and stress are their means, and any pair of numbers is in the order of the terminations.", "The slab is bare and stoichiometric. A learned potential (PET-OMat) chose its cut and starting positions, from which r²SCAN relaxed it, with its middle held. A reconstruction may have been missed, and no other thickness was tried.", "The values leave out spin–orbit coupling."], "structure": {"cell": {"a": 6.584, "b": 4.303, "c": 9.94}, "sites": [["Y", "2a", 0, 0, 0], ["Sc", "2b", 0.5, 0, 0.1705], ["Pt", "2a", 0, 0, 0.2878], ["Pt", "2b", 0.5, 0, 0.8823], ["Ga", "4c", 0.2037, 0, 0.7122], ["Ga", "4c", 0.3052, 0, 0.4529]], "relaxed_in": "r²SCAN", "starting_structure": "a calculated one from the Open Quantum Materials Database", "slab": {"atoms": 24, "thickness_A": 14.9, "surface_cell": {"a": 4.3, "b": 6.58, "gamma": 90.0}}}, "values": {"mean_surface_energy_J_per_m2": 1.37, "work_function_eV": [4.49, 4.62], "mean_tensile_surface_stress_averaged_over_directions_N_per_m": 1.3, "outer_atoms_move_out_from_slab_middle_A": [{"Pt": -0.39}, {"Pt": -0.24}]}, "ground_state": {"method": "r²SCAN", "program": "dft", "energy_above_hull_meV_per_atom": 7, "magnetic_order": "none"}, "notes_on_the_results": {"notes": ["The cut breaks 14.1 Pt–Ga (2.58 to 2.59 Å), 7.1 Sc–Ga (3.09 Å), 7.1 Sc–Pt (3.01 Å), 7.1 Y–Ga (3.16 Å) and 7.1 Y–Pt (3.01 Å) bonds per nm², for the two new faces together.", "Another cut of this face gives 1.34 J/m², as the mean of its two sides."]}, "run_times": {"this_property": ["The learned potential PET-OMat, first guess at the structure, which DFT may not use (8 atoms): 7 s on 4 vCPUs (Intel Xeon).", "The learned potential PET-OMat, screening and relaxations of candidate slabs, 3 runs (at most 112 atoms): from 43 s (1 face) to 3.8 min (13 faces) on 16 vCPUs (AMD EPYC), summing to 5.3 min.", "r²SCAN relaxation in a fixed cell, 6 runs (cell with vacuum): from 24 s (24 atoms, 54 k-points, 5 steps) to 3.2 min (24 atoms, 45 k-points, 5 steps) on 16 vCPUs, summing to 9.6 min.", "r²SCAN single point, 11 runs: from 22 s (16 atoms, 169 k-points, cell with vacuum) to 2.9 min (16 atoms, 833 k-points) on 16 vCPUs, summing to 13 min.", "Together these used 7.4 vCPU-hours.", "These runs were for 6 cuts of its faces together."]}}